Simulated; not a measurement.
{"formula": "Sr2CuO2F2", "space_group": "I4/mmm", "property": "magnetic ground state among collinear orders", "method": {"name": "r²SCAN", "program": "dft", "known_error": "On insulators without a U in our tests, it told rightly whether a magnet has a net moment or is an antiferromagnet in 124 of 135, missed measured ordered moments by 0.4 μB on average, and gave an order to 9 of 22 that really have none. Its competing phases and elements may have used one too. Put on one zero, their energies agreed within 0.13 meV per atom in nine of ten, but about one magnetic run in fifty ended in another state."}, "notes": ["The moments are spins alone, and a site's is that within a sphere whose radius is about 0.4 of its atom's shortest bond."], "caution": "Some of these results are doubtful; see the notes after them.", "values": {"magnetic_order": "antiferromagnetic", "kind_of_order_is_decided_in_this_method": true, "net_moment_μB_per_formula_unit": 0.0, "site_moments_μB": {"Cu": [0.47, -0.47]}, "list_of_orders": [{"order": "the ground state's order (spins opposed in all of the Cu–Cu pairs at 3.95 Å and half at 7.00 Å)", "energy_meV_per_magnetic_atom": -58}, {"order": "spins opposed in none of the Cu–Cu pairs at 3.95 Å and all at 7.00 Å (0.2 μB on Cu)", "energy_meV_per_magnetic_atom": -14.5}, {"order": "no moments", "energy_meV_per_magnetic_atom": 0}]}, "structure": {"cell": {"a": 3.957, "c": 12.812}, "sites": [["Sr", "4e", 0, 0, 0.3658], ["Cu", "2a", 0, 0, 0], ["O", "4c", 0, 0.5, 0], ["F", "4d", 0, 0.5, 0.25]], "relaxed_in": "r²SCAN", "starting_structure": "a calculated one from the Materials Project"}, "ground_state": {"method": "r²SCAN", "program": "dft", "energy_above_hull_meV_per_atom": 22}, "notes_on_the_results": {"notes": ["By their coarse meshes of k-points, the list's energies can be several meV off.", "Spins are opposed in all of the Cu–Cu pairs at 3.96 Å and in none at 5.60 Å. The spins form alternating (110) layers, 2.8 Å apart. The pairs that O bridges at over 140° are Cu–O–Cu at 3.96 Å (180°), all opposed.", "This is the lowest state found from seven collinear starts. The list's distances and energies, per Cu, are from rougher runs with fewer k-points, on the structure relaxed from parallel spins. With the two compared states relaxed and with the full k-points, this state lies 33 meV per Cu below the state without moments.", "Without a U, the gap in r²SCAN of a compound with moments on an open d shell can be several times too narrow."]}}